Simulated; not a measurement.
{"material": "amorphous Fe₇₂Co₁₈P₁₀", "nominal_atomic_percent": {"Co": 18.0, "Fe": 72.0, "P": 10.0}, "how_its_cells_were_made": "The learned potential PET-OMat-S 1.0 cooled 4 melts of about 100 atoms (starting temperature 1600 to 1700 K) at 18 to 19 K/ps, with its pressure corrected to DFT's, to 45% of their starting temperature, and then to 300 K in a few ps. VASP, in r²SCAN at one k-point, with collinear spin from a ferromagnetic start, then relaxed each glass's atoms and volume at 0 K. So fast a quench leaves more disorder than a real glass has, and the composition may really crystallise or unmix.", "cell": "Number 3 of 4. One cell's values scatter about the glass's.", "atoms_in_the_cell": {"Co": 18, "Fe": 72, "P": 10}, "structure": {"method": "A learned potential's quench, relaxed in r²SCAN by VASP.", "cubic_cell_side_angstrom": 10.573, "positions_angstrom": {"Co": [[7.42, 0.62, 8.18], [9.11, 4.53, 10.19], [1.33, 1.83, 7.41], [10.18, 6.73, 1.2], [6.88, 1.86, 3.48], [0.71, 2.98, 2.51], [8.37, 0.34, 2.16], [3.88, 10.47, 9.11], [8.43, 6.86, 2.95], [0.52, 4.31, 4.38], [1.06, 10.08, 6.3], [5.1, 2.27, 5.44], [0.13, 10.32, 1.19], [0.85, 1.78, 0.29], [5.02, 8.19, 3.59], [0.82, 10.52, 9.0], [2.48, 8.3, 9.58], [7.85, 6.1, 0.83]], "Fe": [[5.04, 3.68, 2.0], [9.27, 0.14, 4.7], [7.65, 2.65, 9.54], [9.3, 6.74, 9.43], [3.68, 8.47, 7.51], [9.76, 0.52, 7.24], [0.24, 6.85, 3.86], [6.43, 6.31, 4.04], [3.42, 7.32, 1.17], [0.67, 4.15, 0.37], [6.64, 1.9, 1.13], [4.32, 4.64, 7.36], [10.13, 3.35, 6.32], [2.14, 3.72, 6.33], [4.46, 0.96, 0.78], [7.41, 8.93, 3.83], [6.52, 5.61, 6.32], [2.3, 6.19, 7.62], [0.39, 4.82, 8.35], [9.75, 8.9, 2.97], [1.39, 6.35, 10.15], [9.13, 2.53, 1.16], [5.26, 0.23, 6.9], [3.57, 9.38, 5.22], [10.17, 2.61, 9.02], [9.18, 0.58, 10.17], [8.55, 8.67, 0.89], [6.11, 3.0, 7.56], [0.16, 8.63, 10.24], [6.59, 5.33, 9.04], [7.29, 4.25, 2.84], [1.67, 5.49, 2.33], [0.35, 7.98, 7.88], [0.14, 5.97, 6.25], [2.38, 10.13, 0.48], [2.71, 7.62, 3.59], [5.64, 10.5, 4.56], [8.59, 4.93, 7.48], [3.05, 1.21, 5.21], [4.83, 8.88, 0.14], [3.77, 2.19, 7.73], [7.4, 1.21, 5.78], [5.98, 8.33, 5.92], [2.88, 2.9, 1.19], [7.23, 3.56, 5.39], [1.32, 8.2, 1.78], [6.32, 7.78, 1.78], [6.86, 10.25, 10.47], [1.81, 7.81, 5.8], [4.83, 4.39, 4.79], [6.09, 10.24, 2.21], [3.95, 6.24, 9.39], [8.4, 7.26, 5.48], [4.24, 6.79, 5.52], [8.68, 9.17, 8.87], [8.87, 5.12, 4.74], [2.38, 5.57, 4.89], [7.99, 9.48, 6.45], [2.14, 1.07, 2.58], [4.15, 5.76, 2.93], [9.12, 2.71, 3.89], [1.3, 9.73, 3.91], [5.43, 5.85, 0.7], [3.63, 9.77, 2.63], [4.54, 1.61, 3.12], [0.77, 1.76, 4.89], [4.93, 3.58, 9.92], [2.79, 3.34, 3.77], [6.03, 9.08, 8.36], [9.68, 4.79, 2.35], [2.5, 3.96, 9.11], [7.6, 7.27, 7.77]], "P": [[5.23, 6.85, 7.67], [6.98, 4.11, 0.56], [6.98, 7.75, 10.04], [10.4, 0.97, 2.91], [8.37, 2.52, 7.39], [3.21, 5.05, 0.6], [5.62, 1.31, 9.25], [2.91, 0.03, 7.2], [10.19, 8.64, 5.42], [2.72, 1.68, 9.79]]}}, "density": {"method": "The volume that VASP's r²SCAN gave after the learned potential's quench.", "known_error": "Against 31 measured amorphous metals it was 3% high on average, and its root-mean-square error in a change was 9%.", "g_per_cm3": 7.57}}